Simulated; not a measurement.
{"formula": "Sr3SbN", "space_group": "Pm-3m", "property": "dielectric response", "method": {"name": "r²SCAN perturbation theory for the field, and r²SCAN+rVV10 finite displacements for the vibrations, at 0 K", "program": "dft", "known_error": "In our tests against measurements, in r²SCAN, electronic permittivities of main-group and closed-shell compounds were typically 4% too high (65 crystals), and static ones from 20 to 40 were 16% off (20, mostly measured at room temperature)."}, "notes": ["In our tests on crystals that have gaps under 1.5 eV and no Pb or Bi, the electronic permittivity was up to 40% off.", "The indices and the reflectance, at normal incidence, hold well below the gap and above the vibrations, and the polarisability is by Clausius and Mossotti's relation.", "Tensors have x along a and y in the plane of a and b, and a Born tensor is that of the atom at its site's listed position, with a row for each direction of the field.", "The listed frequencies are harmonic, at Γ and transverse, with each degenerate set given once. Stability away from Γ wasn't calculated.", "The values leave out spin–orbit coupling.", "The remaining notes are on the crystal's structure and ground state.", "Without spin–orbit coupling, a narrow gap in r²SCAN+rVV10 of a compound of Sb, Te, Hg or Tl can be too wide as well as too narrow."], "caution": "The crystal's structure or ground state is in some doubt; see the notes after the results.", "values": {"static_permittivity": 27.4, "electronic_permittivity": 8.22, "ionic_permittivity": 19.1, "refractive_index": 2.87, "principal_refractive_indices": [2.868, 2.868, 2.868], "birefringence": 0.0, "reflectance_below_the_gap": 0.233, "electronic_polarisability_Å3_per_formula_unit": 23.2, "static_permittivity_tensor": [[27.4, 0, 0], [0, 27.4, 0], [0, 0, 27.4]], "electronic_permittivity_tensor": [[8.22, 0, 0], [0, 8.22, 0], [0, 0, 8.22]], "born_charges_e": [{"site": "Sr", "mean": 2.5, "tensor": [[2.57, 0, 0], [0, 2.47, 0], [0, 0, 2.47]]}, {"site": "Sb", "mean": -3.19}, {"site": "N", "mean": -4.32}], "infrared_active_frequencies_cm-1": [85, 164, 253], "permittivity_that_each_adds": [11.3, 0.1, 7.79], "other_optical_frequencies_cm-1": [80], "highest_polar_longitudinal_frequency_cm-1": 361}, "structure": {"cell": {"a": 5.163}, "sites": [["Sr", "3c", 0, 0.5, 0.5], ["Sb", "1a", 0, 0, 0], ["N", "1b", 0.5, 0.5, 0.5]], "relaxed_in": "r²SCAN+rVV10", "starting_structure": "a calculated one from the Materials Project"}, "ground_state": {"method": "r²SCAN+rVV10", "program": "dft", "energy_above_hull_meV_per_atom": 0, "magnetic_order": "none"}, "notes_on_the_results": {"notes": ["Of the 19.1 that the ions add to the mean permittivity, 11.3 comes from the vibration at 85 cm⁻¹ (kinetic energy 69% Sb and 31% Sr) and 7.79 from that at 253 cm⁻¹ (96% N). The polar vibrations' mean frequency, weighted by what each adds and taken over inverse squares, is 107 cm⁻¹.", "The lowest optical vibration's kinetic energy is 100% Sr, and the highest one's 96% N.", "The structure's symmetry forbids piezoelectricity.", "The remaining notes are on the crystal's structure and ground state.", "Learned potentials relaxed some other structures of this formula and put them higher, and DFT didn't calculate them, so one may still be lower."]}, "run_times": {"this_property": ["r²SCAN+rVV10 finite-difference Γ-point phonons with their ground state (5 atoms, 7×7×7 k-mesh): 36 s on 16 vCPUs (AMD EPYC).", "r²SCAN DFPT permittivity and Born charges with their ground state (5 atoms, 7×7×7 k-mesh, 12×12×12 k-mesh for the field's response in a reduced basis): 60 s on 4 vCPUs (AMD EPYC).", "Together these used 14 vCPU-minutes."]}}